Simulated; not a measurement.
{"material": "amorphous SiO₂/largely crystalline HfO₂ with an oxide layer of 50% Al and 50% Ca, at 3.6×10¹⁴ cations/cm²", "family": "thinner and thicker dipole layers between amorphous silica and largely crystalline hafnia", "design": {"dopant": "Al", "codopant": "Ca", "share": 50, "cations": 4}, "added_cations_1e14_per_cm2": {"Al": 1.81, "Ca": 1.81}, "method": "Learned potentials made this structure. NEP89 quenched the two films, and PET-MAD relaxed them, and then, with every mass set to 25 u, melted the middle of the stack at 5000 K, held it at 3200 K for 4.5 ps, cooled it to 1400 K in 9 ps and then to 100 K, and relaxed it. r²SCAN at 500 eV (PAW, Γ point, dipole correction) then relaxed it for up to 12 steps, towards 0.12 eV/Å. Atoms tagged 0 stayed where the potentials put them, and those tagged 2 moved as one body. The undoped stacks' and crystalline oxides' values were calculated beforehand in the DFT code, with the same PAW files. A threshold shift is the vacuum step of a blank, which is the same stack with a layer of HfO₂, less this stack's. The blank's layer has as many cations as this one. What HSE06 adds to the blank is taken from a blank with eight. No cell was tested for whether bonds still join the silica to the hafnia.", "check_against_measurements": "At this dose the method failed its check. With La, Al and Y, mean shifts from the blank were 0.165 V off, where predicting no shift gives 0.166, though the three came out in the measured order. From the stack with no layer, which wasn't the check's zero, they were 0.05 V off. The measured values were interpolated or scaled from other doses, and the other elements and quantities are unchecked at this one. Measured with Al alone, in other stacks: +40 mV for each 10¹⁴/cm² (Suarez-Segovia et al., IEEE Electron Device Letters), and +0.12 V for 0.56 nm of its oxide (Zheng et al., IEEE Transactions on Electron Devices, 2022). No measured shift was compared for Ca.", "limits": "There is no silicon channel, gate metal or fixed charge, and the layer was put at the interface by hand. The potentials have no explicit long-range electrostatics. PET-MAD's energies favour large dipoles more than r²SCAN's do, so it probably exaggerates differences between layers. The slab's free faces can set its gap. The melt's height is fixed by an assumed volume for each oxide, which the added thickness mostly repeats.", "note": "This is one small glass. Its step scatters from glass to glass by 0.6 to 1.2 V, depending on the layer, so only the mean of many is a prediction. A state's shares are as the DFT code divides it among the atoms, and another division would give other shares.", "zero_of_the_shifts": "The blank only adds HfO₂ to HfO₂, which should shift nothing, yet its vacuum step lies 0.21 ± 0.05 V from that of the stack with no layer, for an unknown cause. So the zero of these shifts is unsure by about that much, and those from the blank were mostly more negative than the measured ones.", "threshold_shift_of_all_cells_V": {"mean": -0.305, "standard_error": 0.076, "cells": 128, "mean_from_the_stack_with_no_layer": -0.091}, "r2SCAN": {"vacuum_step_hafnia_less_silica_eV": -0.512, "slab_gap_eV": 4.469, "highest_filled_state_shares": {"O": 0.95, "Si": 0.02, "Hf": 0.0, "Al": 0.01, "Ca": 0.01}, "lowest_empty_state_shares": {"O": 0.4, "Si": 0.0, "Hf": 0.6, "Al": 0.0, "Ca": 0.0}, "threshold_shift_V": -0.869, "largest_force_left_eV_per_angstrom": 0.057, "dopants": {"Al": {"effective_coordination_number": 3.98, "oxygen_bond_angstrom": 1.757, "share_of_its_oxygens_on_Si": 0.12, "share_of_its_oxygens_on_Hf": 0.88}, "Ca": {"effective_coordination_number": 4.22, "oxygen_bond_angstrom": 2.28, "share_of_its_oxygens_on_Si": 0.5, "share_of_its_oxygens_on_Hf": 0.5}}, "Si_O_Si_bridges": 44, "oxygens_on_one_Si": 8, "O_O_bonds": 0}, "structure_from_the_learned_potentials": {"cell_angstrom": [10.5, 10.5, 28.0], "elements": "O O Si O O O O O O O Si O O O Si Si O O Si Si O O Si Si O O Si O Si Si O Si Si Si Si Si O Si Si O Si O Si O O O O O Si O O O O O O Si O O O O O O O Si O O Si O O O O O Hf O O Hf O O O O O Hf Hf Hf O Hf O O O O Hf O O O Hf O O Hf Hf O O O O O O O Hf O O O Hf Hf Hf O O O O O O O O Hf O O O Hf Hf Hf O Hf O Hf O O Hf O O O O Hf Hf Hf O O O Al O O Ca Ca O Al O", "tags": "010111010010110100001001011111000111000000000101000011110111110111111000211212212211112222212211112211211212211121122121221121121222211211221221111111111", "positions_angstrom": [[8.918, 8.432, 8.631], [3.392, 0.08, 12.609], [9.775, 1.052, 7.397], [7.876, 10.183, 10.358], [9.839, 8.663, 11.128], [1.664, 0.992, 14.337], [4.837, 8.443, 8.228], [9.848, 6.696, 12.786], [6.283, 1.078, 8.844], [0.777, 1.049, 6.81], [5.918, 7.36, 11.426], [5.702, 6.305, 5.8], [0.961, 0.598, 11.572], [4.966, 6.746, 10.252], [7.134, 6.383, 6.672], [2.029, 1.052, 12.762], [3.78, 4.45, 5.545], [2.109, 9.531, 5.685], [1.842, 8.138, 6.526], [5.511, 2.351, 8.199], [10.212, 8.989, 13.86], [2.535, 3.349, 7.499], [4.111, 5.93, 6.196], [8.818, 3.389, 10.654], [6.579, 3.515, 7.976], [1.663, 8.006, 12.406], [0.5, 1.422, 10.214], [5.249, 4.812, 14.744], [0.084, 8.16, 12.511], [8.532, 8.713, 10.199], [4.159, 5.885, 7.82], [8.142, 3.76, 7.698], [2.794, 3.078, 9.068], [9.655, 3.799, 15.539], [2.466, 4.087, 11.794], [10.103, 5.136, 12.712], [8.94, 2.442, 7.097], [2.239, 0.499, 6.383], [9.228, 8.556, 7.04], [8.087, 7.658, 6.27], [5.133, 6.892, 8.663], [8.111, 5.044, 6.673], [3.501, 2.99, 6.234], [4.367, 2.756, 9.268], [4.866, 2.257, 6.724], [10.283, 2.724, 10.825], [2.849, 6.98, 5.877], [3.73, 4.889, 12.49], [3.508, 9.333, 8.558], [3.264, 0.193, 7.664], [6.653, 6.576, 8.215], [2.259, 8.384, 8.095], [7.358, 7.727, 10.805], [1.181, 4.934, 12.282], [6.057, 3.498, 12.835], [4.41, 10.042, 11.449], [0.204, 7.961, 6.583], [2.499, 4.22, 10.179], [7.656, 2.267, 10.826], [9.956, 0.547, 16.993], [5.116, 8.678, 12.047], [8.306, 2.938, 15.254], [8.663, 4.085, 9.209], [6.882, 0.926, 10.35], [3.577, 9.754, 10.107], [8.906, 4.513, 11.806], [5.28, 4.867, 13.104], [1.875, 1.812, 9.474], [10.103, 4.441, 14.153], [9.102, 10.183, 6.788], [2.8, 1.732, 5.452], [9.939, 0.973, 9.017], [10.203, 8.055, 22.121], [4.932, 10.191, 18.814], [8.444, 2.762, 18.25], [6.703, 2.807, 22.124], [1.342, 5.216, 18.759], [1.456, 4.1, 22.496], [3.203, 1.332, 20.734], [6.461, 7.786, 17.186], [10.202, 9.306, 20.538], [3.203, 2.806, 22.122], [4.943, 1.263, 17.16], [10.254, 9.297, 18.261], [3.557, 10.304, 16.654], [8.295, 6.621, 17.414], [8.453, 1.661, 22.548], [3.203, 6.583, 20.736], [6.704, 6.582, 20.736], [8.452, 9.35, 22.496], [8.454, 5.47, 21.023], [8.52, 0.022, 18.954], [10.204, 6.584, 20.732], [1.452, 1.659, 22.546], [1.437, 1.083, 16.391], [5.973, 3.01, 16.724], [1.22, 9.491, 16.454], [10.27, 3.783, 18.417], [3.203, 8.056, 22.123], [4.953, 1.66, 22.547], [1.453, 0.026, 18.834], [6.824, 5.351, 16.839], [10.203, 1.333, 20.735], [5.597, 0.626, 11.304], [4.421, 7.411, 14.958], [4.954, 6.91, 22.548], [4.996, 6.305, 16.464], [6.702, 9.305, 20.539], [10.202, 4.057, 20.541], [3.655, 7.519, 17.606], [6.845, 9.282, 18.463], [6.353, 2.898, 14.778], [6.704, 8.055, 22.123], [9.63, 5.013, 16.688], [0.28, 2.896, 16.281], [4.949, 4.1, 22.496], [8.45, 4.102, 22.498], [3.286, 5.076, 16.844], [6.703, 1.333, 20.736], [4.891, 2.54, 18.812], [8.456, 6.909, 22.548], [4.953, 0.219, 21.023], [1.305, 7.959, 18.586], [5.394, 1.196, 15.006], [3.203, 4.056, 20.538], [3.18, 3.644, 18.392], [6.573, 3.982, 18.409], [1.452, 0.22, 21.02], [4.988, 5.189, 18.845], [4.953, 5.47, 21.023], [4.952, 9.35, 22.496], [8.452, 0.221, 21.023], [6.703, 4.055, 20.54], [1.289, 6.946, 15.464], [2.996, 9.29, 18.348], [1.451, 9.35, 22.494], [3.122, 2.255, 16.86], [8.421, 5.253, 18.934], [3.203, 9.304, 20.538], [10.203, 2.806, 22.124], [1.917, 6.522, 17.299], [1.452, 5.47, 21.023], [1.452, 6.91, 22.548], [1.372, 2.696, 18.647], [9.572, 8.024, 16.607], [0.285, 8.42, 15.385], [5.983, 6.234, 12.57], [8.497, 8.052, 18.813], [4.381, 9.647, 14.644], [2.65, 6.632, 13.711], [6.899, 0.369, 17.14], [8.438, 1.164, 17.566], [2.481, 2.572, 12.339]]}, "structure_after_r2SCAN": {"cell_angstrom": [10.5, 10.5, 28.0], "elements": "O O Si O O O O O O O Si O O O Si Si O O Si Si O O Si Si O O Si O Si Si O Si Si Si Si Si O Si Si O Si O Si O O O O O Si O O O O O O Si O O O O O O O Si O O Si O O O O O Hf O O Hf O O O O O Hf Hf Hf O Hf O O O O Hf O O O Hf O O Hf Hf O O O O O O O Hf O O O Hf Hf Hf O O O O O O O O Hf O O O Hf Hf Hf O Hf O Hf O O Hf O O O O Hf Hf Hf O O O Al O O Ca Ca O Al O", "tags": "010111010010110100001001011111000111000000000101000011110111110111111000211212212211112222212211112211211212211121122121221121121222211211221221111111111", "positions_angstrom": [[8.918, 8.432, 8.631], [3.295, 0.176, 12.541], [9.775, 1.052, 7.397], [7.838, 10.193, 10.344], [9.811, 8.672, 11.054], [1.482, 1.007, 14.277], [4.837, 8.443, 8.228], [9.754, 6.756, 12.754], [6.283, 1.078, 8.844], [0.777, 1.049, 6.81], [5.848, 7.41, 11.435], [5.702, 6.305, 5.8], [0.873, 0.618, 11.552], [4.937, 6.76, 10.245], [7.134, 6.383, 6.672], [1.915, 1.115, 12.735], [3.78, 4.45, 5.545], [2.109, 9.531, 5.685], [1.842, 8.138, 6.526], [5.511, 2.351, 8.199], [9.901, 9.093, 13.757], [2.535, 3.349, 7.499], [4.111, 5.93, 6.196], [8.775, 3.398, 10.653], [6.579, 3.515, 7.976], [1.544, 8.159, 12.519], [0.472, 1.454, 10.204], [4.909, 4.81, 14.647], [-0.044, 8.247, 12.495], [8.478, 8.721, 10.18], [4.159, 5.885, 7.82], [8.142, 3.76, 7.698], [2.794, 3.078, 9.068], [9.313, 3.848, 15.404], [2.327, 4.145, 11.724], [9.964, 5.192, 12.658], [8.94, 2.442, 7.097], [2.239, 0.499, 6.383], [9.228, 8.556, 7.04], [8.087, 7.658, 6.27], [5.133, 6.892, 8.663], [8.111, 5.044, 6.673], [3.501, 2.99, 6.234], [4.367, 2.756, 9.268], [4.866, 2.257, 6.724], [10.253, 2.764, 10.809], [2.849, 6.98, 5.877], [3.554, 5.021, 12.368], [3.508, 9.333, 8.558], [3.264, 0.193, 7.664], [6.653, 6.576, 8.215], [2.259, 8.384, 8.095], [7.298, 7.755, 10.807], [1.025, 4.986, 12.179], [5.812, 3.569, 12.71], [4.354, 10.101, 11.444], [0.204, 7.961, 6.583], [2.424, 4.249, 10.112], [7.629, 2.27, 10.835], [9.533, 0.571, 16.831], [5.046, 8.731, 12.025], [7.959, 3.032, 15.046], [8.663, 4.085, 9.209], [6.851, 0.937, 10.36], [3.553, 9.782, 10.09], [8.778, 4.565, 11.754], [5.074, 4.947, 13.028], [1.868, 1.821, 9.485], [9.959, 4.457, 14.074], [9.102, 10.183, 6.788], [2.8, 1.732, 5.452], [9.939, 0.973, 9.017], [9.757, 8.131, 21.96], [4.508, 10.267, 18.661], [8.027, 2.802, 18.09], [6.257, 2.884, 21.963], [0.906, 5.267, 18.614], [1.01, 4.177, 22.334], [2.757, 1.408, 20.573], [6.038, 7.835, 17.063], [9.755, 9.383, 20.377], [2.757, 2.882, 21.961], [4.53, 1.337, 17.021], [9.815, 9.346, 18.13], [3.108, 10.4, 16.548], [7.876, 6.687, 17.268], [8.007, 1.738, 22.387], [2.757, 6.659, 20.575], [6.258, 6.658, 20.574], [8.005, 9.427, 22.335], [8.007, 5.546, 20.862], [8.084, 0.084, 18.796], [9.758, 6.661, 20.571], [1.006, 1.736, 22.385], [1.067, 1.126, 16.354], [5.63, 3.041, 16.575], [0.84, 9.524, 16.37], [9.855, 3.823, 18.277], [2.757, 8.132, 21.962], [4.507, 1.736, 22.386], [1.022, 0.11, 18.661], [6.425, 5.402, 16.704], [9.756, 1.41, 20.574], [5.556, 0.668, 11.299], [4.048, 7.423, 14.876], [4.508, 6.986, 22.387], [4.593, 6.333, 16.397], [6.256, 9.382, 20.378], [9.756, 4.133, 20.38], [3.224, 7.586, 17.49], [6.412, 9.344, 18.312], [5.989, 2.891, 14.635], [6.258, 8.131, 21.962], [9.226, 5.062, 16.539], [-0.112, 2.924, 16.186], [4.503, 4.177, 22.335], [8.004, 4.178, 22.337], [2.838, 5.145, 16.684], [6.257, 1.409, 20.575], [4.484, 2.63, 18.657], [8.009, 6.986, 22.387], [4.507, 0.296, 20.862], [0.869, 8.02, 18.48], [4.966, 1.229, 14.876], [2.757, 4.132, 20.377], [2.761, 3.723, 18.247], [6.18, 4.036, 18.256], [1.006, 0.296, 20.859], [4.566, 5.271, 18.65], [4.507, 5.546, 20.862], [4.506, 9.426, 22.335], [8.006, 0.297, 20.862], [6.257, 4.131, 20.379], [0.889, 7.008, 15.354], [2.565, 9.344, 18.218], [1.005, 9.427, 22.333], [2.728, 2.35, 16.726], [7.993, 5.314, 18.777], [2.757, 9.381, 20.378], [9.757, 2.882, 21.963], [1.483, 6.591, 17.188], [1.006, 5.547, 20.862], [1.006, 6.986, 22.387], [0.959, 2.742, 18.515], [9.168, 8.076, 16.463], [-0.091, 8.488, 15.286], [5.879, 6.296, 12.593], [8.064, 8.113, 18.67], [3.892, 9.649, 14.588], [2.33, 6.559, 13.714], [6.484, 0.412, 16.976], [8.021, 1.205, 17.401], [2.356, 2.647, 12.318]]}, "run_times": ["melt and quench of 2 cells with the learned potential PET-MAD, 64 runs (153 atoms): 3,004 to 7,152 s each on 4 vCPUs (AMD EPYC).", "r²SCAN relaxation, 128 runs (153 atoms): 80 to 699 s each on 16 vCPUs (AMD EPYC, Intel Xeon).", "HSE06 single point, 4 runs (153 atoms): 375 to 753 s each on 16 vCPUs (AMD EPYC, Intel Xeon)."]}